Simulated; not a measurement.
{"formula": "MnIrO4", "space_group": "P2_1/c", "property": "relaxed structure and formation energy", "method": {"name": "r²SCAN+U (U = 1.7 eV on Mn)", "program": "Our DFT code, and our DFT code for spin–orbit coupling, in r²SCAN's locally collinear form", "known_error": "On oxides and halides with a U in our tests, it missed measured formation enthalpies by 0.03 eV per atom and volumes by 1% on average. Its competing phases and elements may have used any of our builds. Put on one zero, their energies agreed within 0.13 meV per atom in nine of ten, but about one magnetic run in fifty ended in another state."}, "notes": ["A learned potential took the relaxation's first steps, and DFT finished it. No distortion of lower symmetry was looked for, except any that an order of spins or orbitals brings, so the crystal may be unstable against one.", "The hull is built from a list of measured and predicted phases of these elements, in the same method. Most of those were relaxed by a learned potential and then loosely by DFT, which in a few left the potential's cell as it was.", "The energies of the metals with a U, and of O₂, F₂ and Cl₂, each have a shift that is fitted to measured formation enthalpies.", "A label such as O1 counts that element's sites, in the structure's order.", "The formation energy is relative to Mn's fitted energy, fcc Ir and O₂'s fitted energy.", "r²SCAN+U can choose the wrong magnetic order, or give one to a crystal that really has none."], "caution": "Some of these results are doubtful; see the notes after them.", "structure": {"cell": {"a": 5.374, "b": 4.471, "c": 5.371, "beta": 111.8}, "sites": [["Mn", "2a", 0, 0, 0], ["Ir", "2d", 0.5, 0, 0.5], ["O", "4e", 0.1443, 0.2026, 0.3351], ["O", "4e", 0.3411, 0.6881, 0.6407]], "relaxed_in": "r²SCAN+U (U = 1.7 eV on Mn)", "before_relaxation": {"source": "a calculated one from the Alexandria database", "space_group": "P2_1/c", "cell": {"a": 5.583, "b": 4.54, "c": 5.515, "beta": 109.54}, "sites": [["Mn", "2a", 0, 0, 0], ["Ir", "2d", 0.5, 0, 0.5], ["O", "4e", 0.1595, 0.1873, 0.3606], ["O", "4e", 0.3581, 0.7084, 0.6676]]}}, "values": {"formation_energy_eV_per_atom": -1.429, "energy_above_hull_meV_per_atom": 13, "band_gap_eV": 0.0, "states_at_fermi_level_per_eV_per_atom": 0.08, "unenhanced_sommerfeld_coefficient_mJ_per_K2_per_mol_of_atoms": 0.2, "density_g_per_cm3": 8.62, "volume_Å3_per_atom": 9.98, "magnetic_order": "antiferromagnetic", "kind_of_order_is_decided_in_this_method": true, "net_moment_μB_per_formula_unit": 0.0, "formation_energy_with_spin_orbit_eV_per_atom": -1.443, "band_gap_with_spin_orbit_eV": 0.0, "states_at_fermi_level_with_spin_orbit_per_eV_per_atom": 0.1, "dimensions_of_bonding": 3, "is_polar": false, "nearest_neighbours_Å": {"Mn–O": 1.9, "Ir–O": 1.93}, "neighbours": {"Mn": "6 O (4 at 1.90 and 2 at 1.91 Å) [MnO₆ octahedron, angles 81 to 99°]", "Ir": "6 O (2 at 1.93, 2 at 1.98 and 2 at 2.00 Å) [IrO₆ octahedron, angles 76 to 104°]", "O1": "2 Mn at 1.90 and 1.91 Å and 1 Ir at 2.00 Å", "O2": "1 Mn at 1.90 Å and 2 Ir at 1.93 and 1.98 Å"}, "shortest_distances_of_other_pairs_Å": {"Mn–Ir": 3.01, "Mn–Mn": 3.49, "Ir–Ir": 3.49}, "lowest_mixture_of_other_formulas": [{"formula": "IrO2", "space_group": "P4_2/mnm", "share_of_atoms": 0.5, "formation_energy_eV_per_atom": -1.048, "structure_is_from": "the Materials Project"}, {"formula": "MnO2", "space_group": "P4_2/mnm", "share_of_atoms": 0.5, "formation_energy_eV_per_atom": -1.836, "structure_is_from": "the Materials Project"}], "energy_above_that_mixture_meV_per_atom": 13}, "notes_on_the_results": {"notes": ["The values with spin–orbit coupling rest on a further run, with no atom moved and the spins started along c. All the others leave it out. In our tests on six compounds, our DFT code and VASP differed by 0.01 eV per atom on average in the coupling's effect on the formation energy. The states vary steeply with energy near the Fermi level, so their average can be far from the density at that level itself.", "The states at the Fermi level are averaged over about 0.1 eV. Its bands overlap so little that this average may be what gives it most of them, so they and the Sommerfeld coefficient are only rough.", "Through its 6 O, Mn shares edges with 2 Ir, and corners with 4 Mn (Mn–O–Mn 132°) and 4 Ir. Through its 6 O, Ir shares edges with 2 Mn, and corners with 4 Mn and 4 Ir (Ir–O–Ir 126°).", "Another structure of this formula, one built by analogy with a form of CrIrO₄, in space group Cmmm, lies 2 meV per atom below the crystal, which counts as a tie, and its volume is about 3% larger.", "Against the structure on which the magnetic orders were first compared, the lowest one's relaxation strains the crystal by up to 1.3% and shifts atoms by up to 0.06 Å.", "Occupations of the d shells' natural orbitals, out of 1 for each spin, with U = 1.7 eV on Mn: Mn, majority 0.99 × 2, 0.98, 0.52, 0.48 and minority 0.31, 0.29, 0.17, 0.16, 0.07.", "The electrons with a U may settle in several states, and this is the lowest that a search found in this cell.", "It has no gap, as the valence and conduction bands overlap, by at least 0.16 eV.", "With spin–orbit coupling it has no gap, as the valence and conduction bands overlap by at least 0.13 eV. Without it there is none, as they overlap by at least 0.16 eV. The two overlaps come from different k-points, so a change in them needn't all be the coupling's.", "That build's U acts on slightly different orbitals, and its runs started from the ground state's moments, but not from its filling of the orbitals. With the coupling, single spins ended up to 15° from their starting order and axis, so its changes include that. Of the runs with and without the coupling, our DFT code warned, as it usually does for a metal with a U, that a state with another order of spins, orbitals or charges may be lower and have a gap.", "With spin–orbit coupling, Ir's spin density can point many ways within each atom, and r²SCAN has no unique form for that. The run with it takes the locally collinear form, which follows the spin's direction at each point. The gap and Ir's spin can depend strongly on that choice, and on the code. The projected form, which is our DFT code's default and takes only the spin along one axis, tends to give narrower gaps, and the multicollinear form wider ones. None is known to be the most accurate. We haven't tested this form's energies or densities of states against another code.", "The crystal comes out as a metal with its U, which suits insulators: a U favours moments, and an order of charges or orbitals that would open a gap can be missed."]}, "run_times": {"relaxation_and_ground_state": ["The learned potential PET-OMat, first guess at the structure, which DFT may not use (12 atoms): 15 s on 4 vCPUs (Intel Xeon).", "Our DFT code, r²SCAN+U single point, 9 runs (12 atoms): from 7 s (216 k-points, light settings) to 17 s (72 k-points, spin-polarised) on 4 vCPUs, summing to 1.7 min.", "Our DFT code, r²SCAN+U single point, 25 runs (spin-polarised): from 7 s (12 atoms, 240 k-points, light settings) to 71 s (24 atoms, 360 k-points) on 16 vCPUs, summing to 7.4 min.", "Our DFT code, r²SCAN+U search for the lowest filling of the orbitals, 2 runs (12 atoms, 24 k-points, spin-polarised, light settings): 9 to 12 s each on 4 vCPUs.", "Our DFT code, r²SCAN+U relaxation, 5 runs (spin-polarised): from 15 s (12 atoms, 336 k-points, 2 steps) to 47 s (12 atoms, 256 k-points, 11 steps) on 16 vCPUs (AMD EPYC), summing to 2.5 min.", "Our DFT code, r²SCAN+U single point, 6 runs (spin-polarised, light settings): from 17 s (12 atoms, 200 k-points) to 1.9 min (24 atoms, 108 k-points) on 16 vCPUs, summing to 6.2 min.", "Our DFT code, r²SCAN+U single point with band energies, 3 runs (12 atoms, 720 k-points, spin-polarised): from 26 s (bands at 50 k-points) to 47 s (bands at 868 k-points) on 16 vCPUs (AMD EPYC), summing to 1.7 min.", "Our DFT code, r²SCAN+U single point with band energies (12 atoms, 180 k-points, bands at 19 k-points, with the density of states on a finer mesh, spin-polarised): 9.3 min on 4 vCPUs (Intel Xeon).", "Our DFT code, r²SCAN+U+SOC single point with band energies (12 atoms, 180 k-points, bands at 19 k-points, with a search for the band edges over many further k-points, with the density of states on a finer mesh): 30 min on 4 vCPUs (Intel Xeon).", "Together these used 7.5 vCPU-hours."]}}